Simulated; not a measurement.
{"formula": "Hf3ZrO8", "space_group": "I-42m", "property": "barrier to an ion's migration", "of": {"ion": "O", "charge": -2, "mechanism": "interstitial", "path": "the easiest"}, "method": {"name": "a search for hops in the learned potential PET-MAD, which gave no path to be calculated in r²SCAN", "program": "UPET 0.3.1 and ASE 3.30", "known_error": "For insulators' own interstitials we have compared only four barriers with measurements, and plain r²SCAN was 0.2 to 0.4 eV too low for F in three fluorites, and 0.06 for Ag in AgBr."}, "notes": ["Within one search, any second potential only recalculates the energies, with no atom moved, and its figures aren't given here.", "The values leave out spin–orbit coupling.", "The remaining notes are on the crystal's structure and ground state.", "The gap in r²SCAN is typically 20 to 30% too narrow, by our tests."], "structure": {"cell": {"a": 5.067, "c": 10.419}, "sites": [["Hf", "2a", 0, 0, 0], ["Hf", "4d", 0, 0.5, 0.25], ["Zr", "2b", 0, 0, 0.5], ["O", "8i", 0.2487, 0.2487, 0.0985], ["O", "8i", 0.2498, 0.2498, 0.3478]], "relaxed_in": "r²SCAN", "starting_structure": "an ordered model of a disordered alloy, made by putting other elements into a structure from the Materials Project or the Crystallography Open Database and relaxing it with the learned potential PET-OMat"}, "values": {"barrier_eV": null}, "ground_state": {"method": "r²SCAN", "program": "dft", "energy_above_hull_meV_per_atom": 43, "magnetic_order": "none"}, "notes_on_the_results": {"notes": ["No barrier is given, since in the learned potential PET-MAD the atoms round the interstitial rearrange too far for it to be followed from site to site, which can be a sign that the crystal itself is unstable. That rests on structures that the potential relaxed and DFT didn't."]}, "run_times": {"this_property": ["The learned potential PET-MAD, relaxations and nudged elastic bands for an interstitial's hops, unfinished (97 atoms): 4.1 min on 16 vCPUs (Intel Xeon)."]}}